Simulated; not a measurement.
{"formula": "VAu4", "space_group": "I4/m", "property": "plasma frequency and Fermi velocity", "method": {"name": "r²SCAN", "program": "The DFT code and BoltzTraP2 26.3.1", "known_error": "In our tests on 28 metals, its plasma frequencies missed the measured ones by 13% in the median and were mostly too high, most of all in the magnets Fe and FeSn, at 1.7 and 2.6 times the measured."}, "notes": ["BoltzTraP2 interpolated the bands from 1850 irreducible k-points. The sums over the Fermi surface are at 300 K, without spin–orbit coupling, averaged over magnetic domains. The plasma frequency is Drude's, unscreened. All electrons are taken to have one mean free path λ, which isn't calculated. Correlations that make electrons heavier are left out.", "These are the figures of the magnetic order that is given, and can change much with that order.", "The remaining notes are on the crystal's structure and ground state.", "r²SCAN can give a metal moments that are too large, or that the real one lacks, and can choose the wrong order."], "caution": "The crystal's structure or ground state is in some doubt; see the notes after the results.", "structure": {"cell": {"a": 6.528, "c": 3.997}, "sites": [["V", "2a", 0, 0, 0], ["Au", "8h", 0.2052, 0.3971, 0]], "relaxed_in": "r²SCAN", "starting_structure": "a calculated one from the Materials Project"}, "values": {"plasma_frequency_eV": 3.09, "rms_fermi_velocity_1e5_m_per_s": 3.89, "resistivity_times_mean_free_path_1e-16_ohm_m2": 21.8, "lowest_plasma_frequency_eV": 3.06, "highest_plasma_frequency_eV": 3.16, "resistivity_times_mean_free_path_along_best_axis_1e-16_ohm_m2": 20.8, "resistivity_times_mean_free_path_along_worst_axis_1e-16_ohm_m2": 22.3}, "ground_state": {"method": "r²SCAN", "program": "dft", "energy_above_hull_meV_per_atom": 17, "magnetic_order": "antiferromagnetic"}, "notes_on_the_results": {"notes": ["The plasma frequency is 3.06 eV in the ab plane and 3.16 along c, with a root mean square of 3.09.", "The resistivity times λ is 22.3 × 10⁻¹⁶ Ω m² in the ab plane and 20.8 along c, with a harmonic mean of 21.8.", "The remaining notes are on the crystal's structure and ground state.", "In its magnetic order, a distortion strains the crystal by up to 0.4%, which is averaged out in the structure that is given."]}, "run_times": {"this_property": ["r²SCAN single point with band energies, 9 runs (10 atoms, 630 k-points, spin-polarised): from 67 s (bands at 244 k-points) to 3.2 min (bands at 462 k-points) on 16 vCPUs, summing to 18 min.", "BoltzTraP2, band interpolation and Boltzmann transport, 3 runs (10 atoms, 12 bands): from 4 s (244 irreducible k-points) to 18 s (1,850 irreducible k-points) on 4 vCPUs (AMD EPYC), summing to 28 s.", "Together these used 4.9 vCPU-hours."]}}